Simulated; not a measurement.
{"formula": "CsPrHgSe3", "space_group": "Cmcm", "property": "band gap under pressure", "method": {"name": "r²SCAN+rVV10, from cells of slightly less and more volume with the shape and atoms relaxed, at 0 K", "program": "our DFT code", "known_error": "In our tests of r²SCAN on nine mostly stiff crystals without moments, the gap's dE/d ln V was on average 1.0 eV from the measured one and its dE/dP 7 meV per GPa, though a soft crystal's error per GPa can be many times that; none of those tests used our PAW files with 4f in the core."}, "notes": ["With 4f held in the core, the band edges are those of the other electrons, and the real crystal may have a 4f level between them.", "The slopes leave out spin–orbit coupling, which can change them.", "The remaining notes are on the crystal's structure and ground state.", "Pr is calculated as trivalent, with its 4f electrons held in the core, so their moment and levels are left out. Its PAW file is pslibrary's, regenerated with an added f projector that was set by agreement with VASP.", "The gap in r²SCAN+rVV10 is typically 20 to 30% too narrow, by our tests.", "With spin–orbit coupling a gap in r²SCAN+rVV10 is usually too narrow, so it needn't be nearer the real one than the gap without.", "The ground state's values with spin–orbit coupling are our DFT code's without it, plus the changes that VASP finds in r²SCAN, since our DFT code can't add it with our PAW files that hold 4f electrons in the core."], "caution": "Some of these results are doubtful; see the notes after them.", "values": {"gap_slope_with_pressure_meV_per_GPa": 21.1, "gap_slope_with_log_volume_eV": -0.51, "least_direct_gap_slope_with_log_volume_eV": -0.51, "hydrostatic_bulk_modulus_GPa": 24.4}, "structure": {"cell": {"a": 4.367, "b": 15.758, "c": 11.336}, "sites": [["Cs", "4c", 0, 0.2569, 0.25], ["Pr", "4a", 0, 0, 0], ["Hg", "4c", 0, 0.5458, 0.25], ["Se", "4c", 0, 0.9376, 0.25], ["Se", "8f", 0, 0.3733, 0.549]], "relaxed_in": "r²SCAN+rVV10", "starting_structure": "a measured one from the Crystallography Open Database"}, "ground_state": {"method": "r²SCAN+rVV10", "program": "our DFT code", "energy_above_hull_meV_per_atom": 0, "band_gap_eV": 1.72, "band_gap_with_spin_orbit_eV": 1.61, "magnetic_order_without_4f_moments": "none"}, "notes_on_the_results": {"notes": ["With 2% less and more volume (steps of 0.02 in ln V), and the shape and atoms relaxed, the pressure changes by +0.51 and −0.46 GPa, which is a bulk modulus of 24.4 GPa. Each 1% of volume changes a by 0.21%, b by 0.58% and c by 0.20%.", "The r²SCAN+rVV10 gap changes by +9 meV when squeezed and by −11 meV when stretched, so dE/d ln V is −0.51 eV and dE/dP is 21.1 meV per GPa.", "The gap stays direct, so the least direct gap has nearly the same slope.", "A slope of under 1 eV in the volume is within the method's error, so even its sign is unsure.", "The remaining notes are on the crystal's structure and ground state.", "The ground state's band edges weren't searched for again with spin–orbit coupling, so its gap with that may be too wide."]}, "run_times": {"this_property": ["Our DFT code, r²SCAN+rVV10 relaxation in a fixed cell, 6 runs (12 atoms, 120 k-points): from 12 s (1 step) to 27 s (4 steps) on 16 vCPUs (AMD EPYC), summing to 2.1 min.", "Our DFT code, r²SCAN+rVV10 single point with band energies, 3 runs (12 atoms, 24 k-points, bands at 54 k-points): 12 s each on 16 vCPUs (AMD EPYC), summing to 36 s.", "Together these used 43 vCPU-minutes."]}}